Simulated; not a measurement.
{"formula": "NbCoP", "space_group": "Pnma", "property": "pair of antisites", "of": {"defect": "Co and Nb on each other's sites", "charge": 0}, "method": {"name": "r²SCAN supercell, relaxed in a fixed cell", "program": "dft", "known_error": "It wasn't checked against measurement; in our tests larger cells changed it by up to 0.52 eV, and may change it by more where the two atoms aren't neighbours or leave their sites."}, "notes": ["Two nearby atoms of unlike elements, from among Co and Nb, were exchanged in a ferromagnetic supercell of 48 atoms that repeats every 9.3 Å, and all atoms were relaxed in the fixed cell.", "The remaining notes are on the crystal's structure and ground state.", "r²SCAN can give a metal moments that are too large, or that the real one lacks, and can choose the wrong order."], "structure": {"cell": {"a": 6.11, "b": 3.578, "c": 6.951}, "sites": [["Nb", "4c", 0.0218, 0.25, 0.1724], ["Co", "4c", 0.1436, 0.25, 0.5644], ["P", "4c", 0.2803, 0.25, 0.881]], "relaxed_in": "r²SCAN", "starting_structure": "a calculated one from the Materials Project"}, "values": {"energy_to_exchange_two_nearby_atoms_eV": 2.9}, "ground_state": {"method": "r²SCAN", "program": "dft", "energy_above_hull_meV_per_atom": 0, "magnetic_order": "ferromagnetic"}, "notes_on_the_results": {"notes": ["The cheapest pair is Co–Nb (2.84 Å), whose exchange takes 2.90 eV.", "The mean distance to the atoms that were nearest to each site goes from 2.27 to 2.42 Å with Nb on Co's site (4 P) and from 2.71 to 2.68 Å with Co on Nb's site (1 Nb, 5 Co and 5 P, which end at 2.33 to 2.97 Å). Those atoms are each site's nearest before the swap, and needn't be so afterwards.", "The exchanged atoms' moments: Co +1.5 μB, against +0.7 on its own site. Each is counted in a sphere whose size follows the atom's shortest bond, so part of a change can come from that. It changes the crystal's net moment by −2.31 μB.", "A learned potential (PET-OMat) gave DFT its first guesses, and found no other low minimum by pushing the atoms around this pair, leaving aside any in which it goes back. Also relaxed: Co–Nb (2.75 Å), 0.32 eV higher; Co–Nb (2.82 Å), 0.55 eV higher. That comparison is only on the relaxation's coarser k-points."]}, "run_times": {"this_property": ["The learned potential PET-OMat, relaxations of a supercell with an antisite pair (48 atoms, 3 defect positions): 38 s on 16 vCPUs (AMD EPYC).", "r²SCAN relaxation in a fixed cell, 4 runs (48 atoms, 3×3×3 k-mesh, spin-polarised): from 76 s (4 steps) to 2.9 min (6 steps) on 16 vCPUs (AMD EPYC), summing to 8.0 min.", "r²SCAN single point, 11 runs (spin-polarised): from 24 s (12 atoms, 1,024 k-points) to 5.9 min (48 atoms, 256 k-points) on 16 vCPUs (AMD EPYC), summing to 17 min.", "r²SCAN single point (12 atoms, 108 k-points, spin-polarised): 16 s on 4 vCPUs (AMD EPYC).", "Together these used 6.9 vCPU-hours.", "Its runs, timed or not, include those on the perfect crystal."]}}